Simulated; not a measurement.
{"material": "amorphous SiO₂/largely crystalline HfO₂ with an oxide layer of 75% Zr and 25% Na", "family": "dipole layers between amorphous silica and largely crystalline hafnia", "design": {"dopant": "Zr", "codopant": "Na", "share": 25}, "added_cations_1e14_per_cm2": {"Na": 1.81, "Zr": 5.44}, "method": "Learned potentials made this structure. NEP89 quenched the two films, and PET-MAD relaxed them, and then, with every mass set to 25 u, melted the middle of the stack at 5000 K, held it at 3200 K for 4.5 ps, cooled it to 1400 K in 9 ps and then to 100 K, and relaxed it. r²SCAN at 500 eV (PAW, Γ point, dipole correction) then relaxed it for up to 12 steps, towards 0.12 eV/Å. Atoms tagged 0 stayed where the potentials put them, and those tagged 2 moved as one body. The undoped stacks' and crystalline oxides' values were calculated beforehand in the DFT code, with the same PAW files. A threshold shift is the vacuum step of a blank, which is the same stack with a layer of HfO₂, less this stack's.", "check_against_measurements": "This method missed its check: for six elements, differences between mean shifts were 0.32 V off, where 0.25 was allowed and predicting no change gives 0.44. That supports a large change's direction, and not its size. The other quantities are unchecked. No measured shift was compared for Na. No measured shift was compared for Zr.", "limits": "There is no silicon channel, gate metal or fixed charge, and the layer was put at the interface by hand. The potentials have no explicit long-range electrostatics. PET-MAD's energies favour large dipoles more than r²SCAN's do, so it probably exaggerates differences between layers. The slab's free faces can set its gap. The melt's height is fixed by an assumed volume for each oxide, which the added thickness mostly repeats.", "note": "This is one small glass. Its step scatters from glass to glass by 0.6 to 1.2 V, depending on the layer, so only the mean of many is a prediction. A state's shares are as the DFT code divides it among the atoms, and another division would give other shares.", "zero_of_the_shifts": "The blank only adds HfO₂ to HfO₂, which should shift nothing, yet its vacuum step lies 0.26 ± 0.05 V from that of the stack with no layer, for an unknown cause. So the zero of these shifts is unsure by about that much, and those from the blank were mostly more negative than the measured ones.", "threshold_shift_of_all_cells_V": {"mean": -0.462, "standard_error": 0.076, "cells": 128, "mean_from_the_stack_with_no_layer": -0.198}, "r2SCAN": {"vacuum_step_hafnia_less_silica_eV": -1.694, "slab_gap_eV": 2.521, "highest_filled_state_shares": {"Si": 0.05, "O": 0.94, "Hf": 0.0, "Zr": 0.0, "Na": 0.01}, "lowest_empty_state_shares": {"Si": 0.01, "O": 0.37, "Hf": 0.05, "Zr": 0.58, "Na": 0.0}, "threshold_shift_V": -0.089, "largest_force_left_eV_per_angstrom": 0.1, "dopants": {"Na": {"effective_coordination_number": 3.56, "oxygen_bond_angstrom": 2.321, "share_of_its_oxygens_on_Si": 1.0, "share_of_its_oxygens_on_Hf": 0.0}, "Zr": {"effective_coordination_number": 5.2, "oxygen_bond_angstrom": 2.073, "share_of_its_oxygens_on_Si": 0.35, "share_of_its_oxygens_on_Hf": 0.57}}, "Si_O_Si_bridges": 42, "oxygens_on_one_Si": 12, "O_O_bonds": 0}, "structure_from_the_learned_potentials": {"cell_angstrom": [10.5, 10.5, 29.0], "elements": "Si Si Si O O Si O Si O O O O O Si O Si O Si O O O Si O O Si O O O O O Si Si Si O Si Si O Si O O O O Si O Si O O O O O Si Si O O O Si Si O O O Si O O Si O O O O O O O O O O Hf O Hf Hf Hf O O Hf O O O O O O Hf Hf O Hf Hf O O Hf Hf O O Hf Hf Hf O O O Hf O Hf O Hf Hf O O O O O Hf O O Hf O O O O O O O O O O Hf O O O O O Hf O O Hf O O O Hf O O Zr Na Zr O Zr O O O Zr O Na O O O O Zr O O Zr", "tags": "011111111000010101011101111100100011001111100111110000000001000010010111211122221121122112212122121221212111221211121122111121211211222121222221111111111111111111111", "positions_angstrom": [[6.223, 4.49, 6.553], [5.974, 4.165, 9.647], [8.419, 2.711, 10.398], [6.981, 3.91, 13.513], [8.465, 0.119, 16.143], [1.265, 5.695, 10.803], [0.921, 5.012, 9.397], [0.433, 6.233, 13.606], [0.129, 5.916, 12.014], [4.187, 0.811, 5.903], [7.568, 8.087, 6.004], [6.368, 3.982, 8.081], [7.666, 4.291, 5.805], [3.706, 10.24, 11.611], [9.73, 7.758, 7.486], [7.311, 2.483, 14.254], [4.166, 2.169, 8.097], [7.782, 0.55, 12.286], [9.373, 4.705, 7.74], [8.576, 1.904, 11.792], [3.1, 0.602, 12.821], [2.34, 10.485, 14.179], [4.89, 8.663, 6.358], [4.799, 9.357, 12.4], [5.305, 7.836, 12.501], [7.5, 4.06, 10.41], [6.046, 7.643, 11.055], [7.157, 10.424, 10.912], [3.679, 10.112, 8.196], [10.27, 10.38, 7.213], [7.48, 0.169, 9.316], [9.988, 9.17, 8.227], [6.169, 7.696, 6.813], [6.127, 0.39, 8.378], [5.368, 7.282, 9.598], [3.24, 5.521, 12.854], [9.416, 6.224, 5.456], [9.2, 7.764, 5.951], [9.884, 3.296, 10.127], [2.474, 4.916, 11.561], [0.475, 0.156, 16.276], [1.598, 7.193, 10.451], [2.269, 8.44, 9.722], [8.571, 9.499, 8.904], [10.389, 3.931, 8.752], [3.812, 7.837, 9.361], [8.145, 1.648, 9.214], [5.109, 3.115, 10.378], [2.485, 9.499, 10.904], [6.108, 7.531, 13.873], [9.216, 4.729, 6.11], [3.746, 9.859, 6.576], [6.428, 7.874, 8.437], [5.076, 3.48, 5.948], [2.205, 9.547, 6.036], [0.645, 10.102, 5.88], [0.906, 2.618, 6.21], [0.977, 9.071, 8.847], [0.717, 1.18, 5.408], [5.36, 5.682, 9.645], [3.995, 2.358, 6.477], [5.842, 6.102, 6.515], [2.51, 2.918, 6.085], [4.596, 0.791, 8.859], [4.39, 0.647, 10.462], [0.59, 2.769, 7.83], [10.373, 3.712, 5.534], [7.32, 5.617, 15.924], [10.183, 8.895, 5.185], [6.286, 2.7, 15.509], [8.926, 3.186, 17.794], [3.995, 6.876, 12.466], [9.689, 4.685, 21.993], [0.932, 3.223, 16.672], [9.72, 1.842, 16.437], [2.75, 6.205, 18.114], [0.94, 0.55, 22.286], [6.188, 8.458, 23.383], [2.684, 3.212, 23.385], [6.188, 9.932, 21.994], [5.889, 3.691, 18.615], [9.545, 2.19, 19.751], [6.188, 1.96, 21.8], [0.94, 0.79, 20.139], [4.445, 8.587, 19.704], [4.436, 1.915, 23.758], [0.938, 1.92, 23.758], [4.374, 1.319, 20.13], [6.244, 1.956, 19.657], [9.688, 3.214, 23.385], [2.69, 9.935, 22.0], [7.744, 4.681, 18.642], [6.185, 3.21, 23.385], [0.142, 7.656, 14.395], [0.938, 7.168, 23.759], [9.691, 8.463, 23.387], [0.897, 10.012, 18.253], [2.689, 1.962, 21.8], [7.939, 0.761, 20.162], [4.438, 0.548, 22.285], [4.436, 5.796, 22.278], [9.707, 9.612, 14.77], [6.191, 7.208, 21.796], [8.407, 8.016, 15.553], [7.934, 1.915, 23.756], [9.69, 7.452, 19.606], [8.631, 9.996, 13.144], [2.499, 2.094, 19.762], [7.939, 7.165, 23.752], [0.938, 5.801, 22.282], [7.902, 10.052, 18.096], [0.934, 4.362, 23.812], [7.978, 6.066, 20.146], [0.688, 3.358, 19.585], [2.796, 1.22, 15.143], [4.437, 4.356, 23.806], [1.081, 4.913, 18.265], [9.501, 5.825, 18.072], [9.694, 1.964, 21.802], [2.689, 8.46, 23.385], [0.975, 8.614, 19.862], [2.351, 8.65, 17.645], [9.687, 0.803, 18.304], [7.918, 3.356, 20.123], [7.936, 4.358, 23.808], [7.926, 8.601, 19.71], [9.691, 9.935, 21.998], [4.436, 6.003, 20.085], [6.276, 6.209, 18.156], [6.187, 4.682, 21.993], [2.748, 7.586, 19.67], [9.802, 8.651, 17.937], [4.44, 7.163, 23.752], [2.687, 7.212, 21.798], [9.699, 7.214, 21.799], [6.465, 8.678, 17.535], [7.937, 5.797, 22.281], [0.904, 6.049, 19.98], [2.685, 4.684, 21.997], [7.938, 0.546, 22.285], [4.44, 9.605, 23.81], [7.937, 9.607, 23.811], [0.94, 9.61, 23.815], [6.155, 7.596, 19.671], [0.956, 6.196, 16.49], [4.213, 4.471, 13.557], [6.429, 7.495, 15.956], [4.609, 2.479, 12.334], [2.769, 2.461, 16.595], [8.85, 2.349, 14.727], [5.673, 4.512, 14.98], [4.157, 3.968, 16.346], [9.843, 5.283, 14.345], [6.716, 1.252, 13.327], [2.582, 7.46, 16.075], [2.037, 5.98, 13.914], [8.319, 5.185, 12.3], [2.841, 9.034, 14.821], [2.443, 1.054, 18.037], [4.503, 6.581, 16.1], [0.796, 10.338, 13.775], [9.46, 6.383, 15.975], [6.468, 0.877, 18.071], [2.939, 3.697, 18.561], [4.496, 5.119, 18.099]]}, "structure_after_r2SCAN": {"cell_angstrom": [10.5, 10.5, 29.0], "elements": "Si Si Si O O Si O Si O O O O O Si O Si O Si O O O Si O O Si O O O O O Si Si Si O Si Si O Si O O O O Si O Si O O O O O Si Si O O O Si Si O O O Si O O Si O O O O O O O O O O Hf O Hf Hf Hf O O Hf O O O O O O Hf Hf O Hf Hf O O Hf Hf O O Hf Hf Hf O O O Hf O Hf O Hf Hf O O O O O Hf O O Hf O O O O O O O O O O Hf O O O O O Hf O O Hf O O O Hf O O Zr Na Zr O Zr O O O Zr O Na O O O O Zr O O Zr", "tags": "011111111000010101011101111100100011001111100111110000000001000010010111211122221121122112212122121221212111221211121122111121211211222121222221111111111111111111111", "positions_angstrom": [[6.223, 4.49, 6.553], [5.987, 4.194, 9.64], [8.424, 2.745, 10.361], [6.601, 4.267, 13.329], [8.026, 0.555, 15.988], [1.036, 5.8, 10.746], [0.844, 5.1, 9.33], [0.039, 6.556, 13.421], [-0.187, 6.161, 11.829], [4.187, 0.811, 5.903], [7.568, 8.087, 6.004], [6.368, 3.982, 8.081], [7.666, 4.291, 5.805], [3.618, 10.334, 11.624], [9.73, 7.758, 7.486], [6.893, 2.801, 14.021], [4.166, 2.169, 8.097], [7.488, 0.735, 12.219], [9.373, 4.705, 7.74], [8.46, 1.968, 11.767], [2.842, 0.76, 12.688], [1.905, 10.868, 14.013], [4.89, 8.663, 6.358], [4.664, 9.472, 12.52], [5.067, 7.906, 12.49], [7.529, 4.105, 10.34], [5.874, 7.74, 11.077], [7.052, 10.487, 10.844], [3.679, 10.112, 8.196], [10.27, 10.38, 7.213], [7.488, 0.195, 9.284], [9.988, 9.17, 8.227], [6.169, 7.696, 6.813], [6.127, 0.39, 8.378], [5.329, 7.311, 9.581], [2.864, 5.774, 12.828], [9.416, 6.224, 5.456], [9.2, 7.764, 5.951], [9.917, 3.287, 10.136], [2.124, 4.978, 11.628], [0.037, 0.65, 16.123], [1.57, 7.236, 10.445], [2.268, 8.452, 9.699], [8.571, 9.499, 8.904], [10.389, 3.931, 8.752], [3.774, 7.817, 9.289], [8.175, 1.666, 9.18], [5.126, 3.154, 10.386], [2.49, 9.495, 10.886], [5.766, 7.404, 13.87], [9.216, 4.729, 6.11], [3.746, 9.859, 6.576], [6.428, 7.874, 8.437], [5.076, 3.48, 5.948], [2.205, 9.547, 6.036], [0.645, 10.102, 5.88], [0.906, 2.618, 6.21], [0.977, 9.071, 8.847], [0.717, 1.18, 5.408], [5.392, 5.718, 9.667], [3.995, 2.358, 6.477], [5.842, 6.102, 6.515], [2.51, 2.918, 6.085], [4.596, 0.791, 8.859], [4.348, 0.683, 10.459], [0.59, 2.769, 7.83], [10.373, 3.712, 5.534], [6.953, 5.883, 15.969], [10.183, 8.895, 5.185], [5.846, 3.0, 15.263], [8.493, 3.746, 17.578], [3.702, 7.039, 12.326], [9.176, 5.278, 21.8], [0.491, 3.694, 16.466], [9.292, 2.343, 16.25], [2.238, 6.732, 17.967], [0.427, 1.143, 22.093], [5.676, 9.052, 23.19], [2.172, 3.805, 23.193], [5.676, 10.525, 21.801], [5.406, 4.278, 18.451], [9.042, 2.753, 19.549], [5.676, 2.553, 21.608], [0.45, 1.346, 19.952], [3.939, 9.166, 19.547], [3.924, 2.508, 23.566], [0.426, 2.513, 23.566], [3.884, 1.885, 19.942], [5.752, 2.533, 19.458], [9.176, 3.807, 23.193], [2.177, 10.528, 21.807], [7.27, 5.248, 18.406], [5.673, 3.804, 23.192], [-0.364, 7.966, 14.173], [0.426, 7.761, 23.566], [9.179, 9.056, 23.194], [0.42, 10.557, 18.119], [2.176, 2.556, 21.607], [7.446, 1.338, 19.978], [3.926, 1.141, 22.092], [3.924, 6.39, 22.086], [9.328, 9.961, 14.744], [5.679, 7.802, 21.604], [7.977, 8.342, 15.547], [7.422, 2.509, 23.564], [9.184, 8.015, 19.429], [8.166, 10.178, 13.199], [2.013, 2.641, 19.557], [7.427, 7.758, 23.559], [0.425, 6.395, 22.09], [7.412, 10.602, 17.914], [0.422, 4.955, 23.619], [7.46, 6.633, 19.94], [0.207, 3.892, 19.418], [2.3, 1.699, 14.89], [3.924, 4.95, 23.614], [0.596, 5.438, 18.131], [9.056, 6.372, 17.918], [9.182, 2.558, 21.609], [2.177, 9.054, 23.192], [0.476, 9.168, 19.725], [1.845, 9.158, 17.519], [9.207, 1.356, 18.117], [7.434, 3.925, 19.896], [7.424, 4.951, 23.615], [7.423, 9.169, 19.544], [9.178, 10.528, 21.806], [3.958, 6.588, 19.889], [5.792, 6.799, 17.949], [5.675, 5.275, 21.8], [2.252, 8.147, 19.493], [9.32, 9.237, 17.803], [3.927, 7.756, 23.559], [2.175, 7.805, 21.606], [9.187, 7.807, 21.607], [5.958, 9.231, 17.377], [7.425, 6.39, 22.088], [0.412, 6.602, 19.821], [2.173, 5.278, 21.804], [7.426, 1.14, 22.093], [3.928, 10.198, 23.617], [7.424, 10.2, 23.618], [0.428, 10.204, 23.623], [5.645, 8.171, 19.497], [0.493, 6.631, 16.308], [3.781, 4.716, 13.57], [6.012, 7.836, 15.996], [4.039, 2.795, 12.169], [2.329, 2.938, 16.361], [8.425, 2.727, 14.526], [5.352, 4.859, 14.826], [3.788, 4.396, 16.217], [9.469, 5.566, 14.142], [6.358, 1.562, 13.083], [2.12, 7.912, 15.978], [1.646, 6.38, 13.785], [8.004, 5.472, 12.105], [2.372, 9.451, 14.73], [1.976, 1.589, 17.845], [4.011, 7.061, 16.058], [0.358, 10.705, 13.62], [9.01, 6.667, 15.759], [6.011, 1.471, 17.874], [2.452, 4.243, 18.375], [3.992, 5.651, 17.895]]}, "run_times": ["melt and quench of 2 cells with the learned potential PET-MAD, 64 runs (165 atoms): 2,110 to 6,546 s each on 4 vCPUs (AMD EPYC, Intel Xeon).", "r²SCAN relaxation, 128 runs (165 atoms): 109 to 1,124 s each on 16 vCPUs (AMD EPYC, Intel Xeon).", "HSE06 single point, 4 runs (165 atoms): 453 to 757 s each on 16 vCPUs (AMD EPYC)."]}